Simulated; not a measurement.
{"formula": "Ag2AuNpCl8", "space_group": "P-1", "property": "Bader charges", "method": {"name": "r²SCAN+U (U = 1 eV on Np), with Bader's analysis of the density", "program": "our DFT code", "known_error": "In our tests on over 100 crystals, our DFT code's and VASP's mean charges of an element differed by 0.01 e in the median, and by about 0.3 e at most, in perchlorates, where our DFT code's match a calculation with all the electrons."}, "notes": ["Sites are numbered by element in the order of the structure's list, and are given only where an element's atoms differ by 0.05 e or more.", "A Bader charge is not an oxidation state: in a salt it's usually smaller, and in an alloy it also counts how the atoms share the space.", "Our own script averages the atoms' charges, and gives any maximum of the density on a bond between two like atoms of a non-metal or metalloid to those atoms.", "The values leave out spin–orbit coupling.", "The remaining notes are on the crystal's structure and ground state.", "The ground state's moments on neptunium are the spins alone, without the orbital moments that spin–orbit coupling brings. The real moments on neptunium, and their order, may be quite different, or they may vanish.", "r²SCAN+U can choose the wrong magnetic order, or give one to a crystal that really has none."], "caution": "The crystal's structure or ground state is in some doubt; see the notes after the results.", "structure": {"cell": {"a": 6.583, "b": 7.257, "c": 8.727, "alpha": 63.33, "beta": 75.03, "gamma": 63.23}, "sites": [["Ag", "2i", 0.4005, 0.5371, 0.7989], ["Au", "1a", 0, 0, 0], ["Np", "1g", 0, 0.5, 0.5], ["Cl", "2i", 0.0633, 0.8813, 0.3087], ["Cl", "2i", 0.0119, 0.5417, 0.7799], ["Cl", "2i", 0.3952, 0.8068, 0.9419], ["Cl", "2i", 0.4364, 0.273, 0.4997]], "relaxed_in": "r²SCAN+U (U = 1 eV on Np)", "starting_structure": "a calculated one from the Alexandria database"}, "values": {"mean_charges_e": {"Ag": 0.63, "Au": 0.7, "Np": 2.35, "Cl": -0.54}, "charges_of_unlike_sites_e": {"Cl1": -0.51, "Cl2": -0.61, "Cl3": -0.45, "Cl4": -0.58}, "mean_basin_volumes_Å3": {"Ag": 22.2, "Au": 23.2, "Np": 18.4, "Cl": 30.2}}, "ground_state": {"method": "r²SCAN+U", "program": "our DFT code", "energy_above_hull_meV_per_atom": 44, "magnetic_order": "antiferromagnetic"}, "notes_on_the_results": {"notes": ["The remaining notes are on the crystal's structure and ground state.", "The crystal's relaxation moved far from the starting structure.", "The crystal has moments on Au, which has no U, and in our tests on such compounds the gap in r²SCAN+U was typically a third of HSE06's."]}, "run_times": {"this_property": ["Our DFT code, r²SCAN+U single point with Bader charges (24 atoms, 60 k-points, spin-polarised): 2.0 min on 16 vCPUs (Intel Xeon)."]}}